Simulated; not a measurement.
{"formula": "HfAg", "space_group": "P4/nmm", "property": "orbital make-up of the electronic states", "method": {"name": "r²SCAN, with Löwdin's projections of the states", "program": "our DFT code", "known_error": "In our tests on 61 crystals, our DFT code and VASP agreed within 0.05 eV on a centre and 1 point on a share nine times in ten, but another choice of orbitals often changes a share by 10 to 60% of itself, and typically moves a centre by 0.1 eV, or by 0.3 for an early metal's d and 0.7 for a metal's p."}, "notes": ["Our DFT code projects the states on free atoms' orbitals, made orthogonal by Löwdin's method, and our own script averages over energy, so counts and shares are approximate.", "A shell's centre is the mean energy of the middle 80% of its filled states, over all its element's atoms, and its marks are the means around their 10% and 90% points. Its count includes its share of the bonds, so a formally empty shell has one too.", "Energies are from the Fermi level, and states are counted down to −12 eV, or −17 for Hf 5d. A shell may have gaps between its marks, so its centre is a mean and needn't be a level. Weight in a distant band can pull a mark far out, and the centre too.", "Densities of states are of both spins, and are converged to about 5%, except beside narrow peaks and in dips. Those at the Fermi level are averaged over about 0.1 eV, so beside a steep edge they take in its tail.", "The rest of the states lies in shells that aren't named, such as most elements' outer s, or in no orbital, as between the atoms. Most metals' empty p shells aren't projected on, so their neighbours' counts and shares take in part of that weight.", "These states are calculated without spin–orbit coupling, which would split Hf 5d."], "values": {"filled_shells": {"Hf 5d": {"electrons_per_atom": 3.1, "centre_eV": -1.81, "lower_mark_eV": -5.2, "upper_mark_eV": -0.4}, "Ag 4d": {"electrons_per_atom": 9.7, "centre_eV": -5.49, "lower_mark_eV": -6.4, "upper_mark_eV": -4.4}}, "states_at_the_fermi_level_per_eV_per_atom": 0.53, "mean_states_per_eV_per_atom_in_ranges_from_the_fermi_level": {"−1.5 to 0 eV": 0.69, "−0.3 to 0 eV": 0.54, "0 to 0.3 eV": 0.47, "0 to 1.5 eV": 0.54}, "shares_at_the_fermi_level_percent": {"Hf 5d": 59, "Ag 4d": 3, "the rest": 38}, "states_at_the_fermi_level_per_eV_per_atom_of_its_element": {"Hf 5d": 0.63, "Ag 4d": 0.029}}, "structure": {"origin_choice": 2, "cell": {"a": 3.423, "c": 6.592}, "sites": [["Hf", "2c", 0.25, 0.25, 0.1415], ["Ag", "2c", 0.25, 0.25, 0.6145]], "relaxed_in": "r²SCAN", "starting_structure": "a calculated one from the Materials Project"}, "ground_state": {"method": "r²SCAN", "program": "our DFT code", "energy_above_hull_meV_per_atom": 0, "magnetic_order": "none"}, "notes_on_the_results": {"notes": ["Within 1.5 eV of the Fermi level the density of states, per eV and atom and averaged over about 0.1 eV, is highest (1.27) at +1.35 eV. Within 1.5 eV of the Fermi level it is lowest (0.29) at +0.60 eV."]}, "run_times": {"this_property": ["Our DFT code, r²SCAN single point with density of states (4 atoms, 600 k-points, 3,610-point k-mesh for the density of states): 20 s on 4 vCPUs (AMD EPYC)."]}}